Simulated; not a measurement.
{"formula": "Bi4O4Se3", "space_group": "Amm2", "property": "second-order optical susceptibility", "method": {"name": "r²SCAN perturbation theory to third order, for the electrons at low frequency with the ions held", "program": "The DFT code, with our own scripts for the figures over directions", "known_error": "In our tests on CdTe, ZnGeP₂, GaAs and ZnO, whose gaps in r²SCAN are under 1.5 eV, the largest entries were 1.2, 1.2, 1.35 and 3.2 times those measured with infrared light (ZnO's by Zu et al., arXiv:2304.14532), and a smaller entry was far rougher."}, "notes": ["The response has local fields but no excitons, and keeps r²SCAN's own gap, which is about 1.0 eV on its k-mesh, though a mesh can miss the band edges.", "d is half of χ⁽²⁾, in Voigt's notation with x, y and z along a, b and c. Symmetry, and Kleinman's at low frequency, gives the entries that aren't listed, and all change sign in the inverted crystal.", "A powder's d is Kurtz and Perry's root mean square over orientations, which ignores phase matching. The largest d is a size, without its sign.", "If spin–orbit coupling, which this response leaves out, makes the real gap narrower than r²SCAN's is without it, the electrons' response is probably larger, and if it closes or inverts the gap these values don't hold.", "Where a cation has a lone pair, as Pb, Bi and Sn can, r²SCAN can greatly overstate the polar distortion, as it did in PbTiO₃ and Sn₂P₂S₆.", "The tests that give the known error had no compound of Bi.", "The remaining notes are on the crystal's structure and ground state.", "The ground state's two gaps alone don't show whether spin–orbit coupling has inverted the bands.", "Without spin–orbit coupling, the gap in r²SCAN of a compound of Pb, Bi or Po can be far wider than the real one, as it is in PbTe and Bi₂Te₃.", "With spin–orbit coupling a gap in r²SCAN is usually too narrow, unless the bands are inverted, so it needn't be nearer the real one than the gap without."], "caution": "Some of these results are doubtful; see the notes after them.", "values": {"powder_d_pm_per_V": 19.2, "largest_d_with_pump_and_harmonic_polarised_alike_pm_per_V": 34.5, "light_polarised_for_that_d": "along c", "d_pm_per_V": {"d33": -34.5, "d32": -13.8, "d31": -2.07}, "refractive_indices_for_light_polarised": {"along a": 3.73, "along b": 3.256, "along c": 2.953}, "miller_ratio_pm_per_V": 0.019}, "structure": {"cell": {"a": 8.379, "b": 3.923, "c": 13.282}, "sites": [["Bi", "2a", 0, 0, 0], ["Bi", "2b", 0.5, 0, 0.0165], ["Bi", "4c", 0.2324, 0, 0.6879], ["O", "2a", 0, 0, 0.5824], ["O", "2b", 0.5, 0, 0.612], ["O", "4c", 0.2402, 0, 0.0848], ["Se", "2a", 0, 0, 0.2969], ["Se", "4c", 0.3542, 0, 0.3516]], "relaxed_in": "r²SCAN", "starting_structure": "a calculated one, made by putting other elements into a structure from the Materials Project or the Crystallography Open Database and relaxing it with the learned potential PET-OMat"}, "ground_state": {"method": "r²SCAN", "program": "dft", "energy_above_hull_meV_per_atom": 49, "magnetic_order": "none"}, "notes_on_the_results": {"notes": ["Miller's ratio is the powder's d over the cube of the mean linear susceptibility. The run bounds its own numerical error at 0.01 pm/V in an entry of d.", "A vibration at Γ is imaginary, at 24i cm⁻¹, so in r²SCAN the crystal would distort, unless zero-point motion or heat holds it. The values are for the structure as it stands."]}, "run_times": {"this_property": ["r²SCAN DFPT Raman tensors and χ⁽²⁾ with their ground state (11 atoms, 108 k-points, 605-point k-mesh for the density and further k-points of its own for the field's response): 13 min on 16 vCPUs (AMD EPYC)."]}}